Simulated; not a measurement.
{"formula": "K3Ce3PuSe8", "space_group": "R-3m", "property": "plasma frequency and Fermi velocity", "method": {"name": "r²SCAN+rVV10", "program": "The DFT code and BoltzTraP2 26.3.1", "known_error": "In our tests on 28 metals, its plasma frequencies missed the measured ones by 13% in the median and were mostly too high, most of all in the magnets Fe and FeSn, at 1.7 and 2.6 times the measured."}, "notes": ["BoltzTraP2 interpolated the bands from 320 irreducible k-points. The sums over the Fermi surface are at 300 K, without spin–orbit coupling, averaged over magnetic domains. The plasma frequency is Drude's, unscreened. All electrons are taken to have one mean free path λ, which isn't calculated. Correlations that make electrons heavier are left out.", "In reality an actinide's 5f bands are much changed by spin–orbit coupling and by correlation, which are left out, so these figures are only a rough guide wherever those bands reach the Fermi level.", "These are the figures of the magnetic order that is given, and can change much with that order.", "Where Ce's 4f states lie at the Fermi level, their correlation can make the real velocity and plasma frequency far lower.", "The remaining notes are on the crystal's structure and ground state.", "r²SCAN leaves the 4f electron of trivalent Ce at the Fermi level, which can make an insulator a metal. A partly filled 4f shell has several states in r²SCAN, and a calculation can end in one that is up to 0.1 eV per atom above the lowest.", "A partly filled 5f shell has several states in r²SCAN, and a calculation can end in one that is up to 0.1 eV per atom above the lowest, with another gap and another ranking of the magnetic orders.", "r²SCAN+rVV10 can give a metal moments that are too large, or that the real one lacks, and can choose the wrong order."], "caution": "Some of these results are doubtful; see the notes after them.", "values": {"plasma_frequency_eV": 0.19, "rms_fermi_velocity_1e5_m_per_s": 0.17, "resistivity_times_mean_free_path_1e-16_ohm_m2": 271, "lowest_plasma_frequency_eV": 0.03, "highest_plasma_frequency_eV": 0.23, "resistivity_times_mean_free_path_along_best_axis_1e-16_ohm_m2": 183, "resistivity_times_mean_free_path_along_worst_axis_1e-16_ohm_m2": null, "spin_polarisation_of_current_percent": 100}, "structure": {"cell": {"a": 8.597, "c": 22.729}, "sites": [["K", "9d", 0.5, 0, 0.5], ["Ce", "9e", 0.5, 0, 0], ["Pu", "3a", 0, 0, 0], ["Se", "6c", 0, 0, 0.2624], ["Se", "18h", 0.1644, 0.8356, 0.0684]], "relaxed_in": "r²SCAN+rVV10", "starting_structure": "a calculated one from the Alexandria database"}, "ground_state": {"method": "r²SCAN+rVV10", "program": "dft", "energy_above_hull_meV_per_atom": 25, "magnetic_order": "ferromagnetic"}, "notes_on_the_results": {"notes": ["The plasma frequency is 0.23 eV in the ab plane and 0.03 along c, with a root mean square of 0.19.", "The resistivity times λ is 183 × 10⁻¹⁶ Ω m² in the ab plane and 6700 along c, with a harmonic mean of 271. A product of over 999 isn't given as a value, since it is only rough, and the k-mesh's noise can make it far too low.", "The mean plasma frequency is 0.19 eV for the majority spin and 0.00 eV for the minority spin, which add in squares. In these sums the two spins have 1.58 and 0.00 states per eV and atom. With one relaxation time, the current's spin polarisation is 100%, in favour of the majority spin.", "A plasma frequency under 0.2 eV may be mostly the k-mesh's noise.", "The remaining notes are on the crystal's structure and ground state.", "The ground state's moments on plutonium are the spins alone, without the orbital moments that spin–orbit coupling brings. The real moments on plutonium, and their order, may be quite different, or they may vanish.", "The ground state's Fermi level lies less than 0.1 eV below a gap of about 0.4 eV, with 1 hole between them for every 15 atoms. r²SCAN puts the filled 5f levels of plutonium too high and the empty ones too low, which can close a gap, and then makes its magnetic order unreliable."]}, "run_times": {"this_property": ["r²SCAN+rVV10 single point with band energies, 5 runs (15 atoms, 192 k-points, spin-polarised): from 8.2 min (bands at 46 k-points) to 15 min (bands at 320 k-points) on 16 vCPUs (Intel Xeon), summing to 54 min.", "BoltzTraP2, band interpolation and Boltzmann transport, 3 runs (15 atoms, 5 bands): from 3 s (46 irreducible k-points) to 4 s (320 irreducible k-points) on 4 vCPUs (AMD EPYC), summing to 10 s.", "Together these used 14 vCPU-hours."]}}